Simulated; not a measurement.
{"formula": "Er2Al3Ge4", "space_group": "Cmce", "property": "optical response and colour of a metal", "method": {"name": "r²SCAN", "program": "our DFT code", "known_error": "In our tests on 21 metals, its reflectance near 633 nm missed the measured one by 4 percentage points in the median, but by 19 to 28 in copper, TiN and AuAl₂, and in an earlier test by 38 in VN."}, "notes": ["The spectrum is that of independent particles, without local fields or spin–orbit coupling. The free electrons' damping isn't calculated, but taken as 0.1 eV. The transitions between bands are smeared by 0.1 eV, and their lifetimes, which would smooth peaks and dips, are left out.", "A reflectance is a flat surface's at normal incidence, and the colour is that of its mirror reflection in daylight. They and ε are means over polarisations. The film is free-standing and has that mean ε, and the sunlight is AM1.5G. The sphere is far smaller than the wavelength, and a value for a range is a mean over photon energy.", "The 4f electrons of Er are held in the core, so every transition from or to them is missing.", "The lowest plasmon is taken as the first energy at which ε₁ rises through zero with an ε₂ under 2, or under 5 if that zero is sharp. The strongest peak of energy loss can lie far higher. Over 8 eV ε₁ often grazes zero, so the plasmon can be many eV wide, and another zero could have counted. Its energy hasn't been tested against measurement.", "The remaining notes are on the crystal's structure and ground state.", "Er is calculated as trivalent, with its 4f electrons held in the core, so their moment and levels are left out. Its PAW file is pslibrary's, regenerated with an added f projector that was set by agreement with VASP."], "structure": {"cell": {"a": 5.996, "b": 14.558, "c": 7.787}, "sites": [["Er", "8f", 0, 0.1144, 0.4192], ["Al", "4a", 0, 0, 0], ["Al", "8e", 0.25, 0.2846, 0.25], ["Ge", "8e", 0.25, 0.4563, 0.25], ["Ge", "8f", 0, 0.1866, 0.0549]], "relaxed_in": "r²SCAN", "starting_structure": "a calculated one from the Materials Project"}, "values": {"unscreened_plasma_energy_of_free_electrons_eV": 3.75, "least_unscreened_plasma_energy_over_polarisations_eV": 1.9, "polarisation_of_plasmon_and_onset": "along a", "lowest_plasmon_eV": 16.18, "interband_onset_eV": null, "reflectance_percent": {"450 nm": 62, "550 nm": 63, "633 nm": 63, "650 nm": 63}, "permittivity_at_633_nm": {"ε1": 0.81, "ε2": 36}, "interband_ε2": {"0.5 eV": 48, "0.75 eV": 37, "1 eV": 42, "1.25 eV": 45, "1.5 eV": 43, "2 eV": 35, "3 eV": 24, "5 eV": 8.2}, "colour_CIELAB": {"L*": 83, "a*": 0, "b*": 1, "C*": 1}, "sunlight_absorbed_by_an_opaque_piece_percent": 36, "daylight_through_a_10_nm_film_percent": 12, "width_of_hyperbolic_range_eV": 0.0, "absorption_of_a_small_sphere_in_water_um2_per_um3": {"400 to 700 nm": 9.0, "700 to 1350 nm": 2.9}, "mean_interband_ε2_from_800_to_2500_nm": 42}, "ground_state": {"method": "r²SCAN", "program": "our DFT code", "energy_above_hull_meV_per_atom": 62, "magnetic_order_without_4f_moments": "none"}, "notes_on_the_results": {"notes": ["The free electrons' plasma energy is 3.75 eV (5.3 along a, 1.9 along b and 3.2 along c). The plasmon is given for light polarised along a, where the crystal conducts best. That polarisation's ε₁ first rises through zero at 1.30 eV, but with an ε₂ of 36 that is too damped to count as a plasmon. The lowest zero that is sharp, or has little loss, is the plasmon at 16.18 eV.", "For light polarised along a, the ε₂ of the transitions between bands is already over 1 at 0.3 eV, the lowest energy that is looked at, so no onset is given. A clear window, in which it stays under 1 just above the plasmon, is looked for only where the plasmon lies under 5 eV.", "At 633 nm, by axis, ε is −4.4 + 30i along a, 12 + 37i along b and −5.4 + 41i along c. Depending on the polarisation, it reflects 63% along a, 60% along b and 67% along c, a contrast of 7 points.", "The absorption of a small sphere of it in water has no strong, clear peak between 0.5 and 5 eV, but rises to 51 μm² per μm³ by 5 eV. The sphere's plasmon needs ε₁ near −3.5 and a small ε₂.", "From 0.3 eV, the lowest energy that is looked at, to 1.30 eV, ε₁ is negative for one polarisation and positive for another, and that is the widest of several such stretches. But to count as hyperbolic it has to be larger in size than ε₂ in both, and no such range is 0.05 eV wide. Within that stretch it comes nearest at 0.69 eV, where ε is −34 + 47i along a, 19 + 30i along b and 33 + 45i along c."]}, "run_times": {"this_property": ["Our DFT code, r²SCAN single point with independent-particle optics (18 atoms, 192 k-points, 119 empty bands): 48 min on 16 vCPUs (AMD EPYC)."]}}